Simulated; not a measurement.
{"formula": "TiTaO4", "space_group": "Cmm2", "property": "piezoelectric response", "method": {"name": "r²SCAN+U (U = 1.4 eV on Ti), from the Berry phases and stresses of strained cells, the Born charges and the vibrations at Γ, at 0 K", "program": "dft", "known_error": "In our tests of r²SCAN on three crystals like wurtzite, d₃₃ was 2 to 20% from the measured one, and a soft crystal's coefficients, or those whose electrons' and atoms' parts largely cancel, can be much further off; none of those tests was on a magnet."}, "notes": ["The values leave out spin–orbit coupling.", "The remaining notes are on the crystal's structure and ground state.", "r²SCAN+U can choose the wrong magnetic order, or give one to a crystal that really has none.", "A U can give moments to a compound with one d electron that really has none, as it does the metal SrVO₃, and VO₂, whose ions really pair."], "caution": "The crystal's structure or ground state is in some doubt; see the notes after the results.", "values": {"largest_longitudinal_e_C_per_m2": null, "largest_longitudinal_d_pC_per_N": null, "largest_shear_d_pC_per_N": null, "size_of_hydrostatic_d_pC_per_N": null, "largest_longitudinal_g_mV_m_per_N": null, "largest_thickness_coupling_k2_percent": null, "largest_shear_thickness_coupling_k2_percent": null, "largest_clamped_film_e31f_C_per_m2": null, "largest_harvesting_figure_GPa": null, "e_C_per_m2": null, "d_pC_per_N": null}, "structure": {"cell": {"a": 6.649, "b": 6.706, "c": 9.225}, "sites": [["Ti", "2a", 0, 0, 0], ["Ti", "2a", 0, 0, 0.3238], ["Ti", "2b", 0, 0.5, 0.4941], ["Ta", "2a", 0, 0, 0.6552], ["Ta", "2b", 0, 0.5, 0.1708], ["Ta", "2b", 0, 0.5, 0.8311], ["O", "4d", 0.1999, 0, 0.8224], ["O", "4d", 0.2003, 0, 0.5033], ["O", "4d", 0.2051, 0, 0.1549], ["O", "4e", 0, 0.2991, 0.3221], ["O", "4e", 0, 0.2977, 0.6703], ["O", "4e", 0, 0.3103, 0.9923]], "relaxed_in": "r²SCAN+U (U = 1.4 eV on Ti)", "starting_structure": "a guess, made by putting other elements into another crystal's structure, and relaxing or resizing it with learned potentials"}, "ground_state": {"method": "r²SCAN+U", "program": "dft", "energy_above_hull_meV_per_atom": 9, "magnetic_order": "antiferromagnetic", "kind_of_order_is_decided_in_this_method": false}, "notes_on_the_results": {"notes": ["No reliable coefficients were found. A vibration at Γ is imaginary, at 580i cm⁻¹, so in r²SCAN+U the crystal would distort, unless zero-point motion or heat holds it. The response to a strain is given only at a minimum. That vibration's kinetic energy is 87% O. Moving the atoms along the vibration at 580i cm⁻¹ would lower the space group to Cm.", "The remaining notes are on the crystal's structure and ground state.", "The crystal lies 9 meV per atom above another structure of this formula, one from the Materials Project in space group I4_1md.", "The magnetic order is undecided, since the lowest states are too close to rank with confidence.", "The gap depends on the order: in r²SCAN+U and on the same k-points, another state, with a net moment of 1.0 μB per formula unit, has a gap that is 0.29 eV narrower."]}, "run_times": {"this_property": ["r²SCAN+U finite-difference Γ-point phonons with their ground state (36 atoms, 64 k-points, spin-polarised): 1.8 h on 16 vCPUs (AMD EPYC).", "r²SCAN+U single point with Berry-phase polarisation, 109 runs (36 atoms, 128 k-points, spin-polarised): 94 s to 4.3 min each on 16 vCPUs (AMD EPYC), summing to 5.9 h.", "HSE06 single point (36 atoms, 20 k-points, spin-polarised): 93 min on 16 vCPUs (AMD EPYC).", "HSE06 DFPT permittivity and Born charges with their ground state (36 atoms, 20 k-points, further k-points of its own for the field's response, spin-polarised): 26 min on 32 vCPUs (AMD EPYC).", "Together these used 162 vCPU-hours."]}}